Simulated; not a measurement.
{"formula": "Ba(AsF6)2", "space_group": "P1", "property": "point defect", "of": {"defect": "interstitial As"}, "method": {"name": "r²SCAN+rVV10 supercell at one k-point, searched from several starting structures in PBEsol, relaxed in VASP, given its energies by single points in our DFT code, corrected for its size, and set against HSE06's band edges", "program": "VASP 6.6.1 for the supercells' structures, with our DFT code for their energies, our DFT code for the band edges and the permittivity, and pydefect 0.10.1 for the correction", "known_error": "This sort of defect wasn't checked systematically, but donors' levels deeper than 0.1 eV were 0.4 eV from measured ones on average, and anion vacancies' 0.6 eV; formation energies were 0.5 eV off for Schottky and Frenkel pairs, nearly all in halides, and a like calculation of neutral oxygen vacancies was 0.8 eV off. All those tests but the oxygen vacancies' had VASP's energies for the supercells, and not our DFT code's. The cells weren't relaxed again in our DFT code, which would usually change the energies only slightly."}, "notes": ["Charges from +3 to +1 were calculated, in a supercell of 60 atoms whose images lie 9.8 Å apart. There, at one mean-value k-point, away from Γ, VASP relaxed twelve defect structures with PBEsol, and then, with r²SCAN+rVV10, the best at each charge that the defect held. A relaxation stops, often at its first step in the second functional, once it is predicted to gain under 4 meV more in the first or 8 meV in the second, and that gain is counted. One that runs out of steps may have up to 50 meV left. The size correction (after Kumagai and Oba) uses a static permittivity of 3.8 to 4.9 by axis.", "The remaining notes are on the crystal's structure and ground state.", "The gap of a halide in r²SCAN+rVV10 is typically 25 to 35% too narrow, by our tests."], "caution": "Some of these results are doubtful; see the notes after them.", "values": {"host_band_gap_eV": 8.05, "stable_charges": [3, 1], "further_charges_may_be_stable": true, "transition_levels": [{"charges": "+3/+1", "above_valence_band_eV": 2.54, "below_conduction_band_eV": 5.51}], "formation_energy_with_fermi_level_at_valence_band_top_eV": {"+3": null, "+2": -4.04, "+1": -2.42}, "formation_energy_with_fermi_level_in_mid_gap_eV": 1.6, "growth_for_these_energies": {"favours_the_defect": "most", "chemical_potentials_from_elements_at_0_K_eV": {"As": -2.27}, "in_equilibrium_with": ["solid Ba(AsF₆)F (structure by analogy)", "solid Ba(AsF₃)(AsF₆)₂ (structure by analogy)"]}, "opposite_growth": {"chemical_potentials_from_elements_at_0_K_eV": {"As": -8.61}, "in_equilibrium_with": ["F₂ gas at 1000 K and 1 bar", "solid Ba(AsF₆)F (structure by analogy)"], "adds_to_formation_energy_eV": 6.33}}, "structure": {"cell": {"a": 4.907, "b": 5.307, "c": 9.556, "alpha": 76.6, "beta": 74.54, "gamma": 62.52}, "sites": [["Ba", "1a", 0, 0, 0], ["As", "1a", 0.4859, 0.5433, 0.2646], ["As", "1a", 0.9002, 0.6747, 0.7371], ["F", "1a", 0.0508, 0.512, 0.9065], ["F", "1a", 0.1001, 0.8836, 0.7138], ["F", "1a", 0.0845, 0.7476, 0.2861], ["F", "1a", 0.2105, 0.407, 0.652], ["F", "1a", 0.4546, 0.4612, 0.0965], ["F", "1a", 0.4509, 0.2412, 0.3538], ["F", "1a", 0.5191, 0.8523, 0.1496], ["F", "1a", 0.5228, 0.6446, 0.4104], ["F", "1a", 0.5892, 0.9331, 0.8489], ["F", "1a", 0.6913, 0.4653, 0.7942], ["F", "1a", 0.7356, 0.8453, 0.5885], ["F", "1a", 0.8889, 0.3548, 0.2093]], "relaxed_in": "r²SCAN+rVV10", "starting_structure": "a guess, made by putting other elements into another crystal's structure, and relaxing or resizing it with learned potentials"}, "ground_state": {"method": "r²SCAN+rVV10", "program": "our DFT code", "energy_above_hull_meV_per_atom": 0, "magnetic_order": "none"}, "notes_on_the_results": {"notes": ["Aligned by the mean electrostatic potential, HSE06's valence-band top lies 1.18 eV below r²SCAN+rVV10's, and its conduction-band bottom 0.56 eV above r²SCAN+rVV10's, whose gap is 6.32 eV with the supercell's settings. Unless it is said below, a deep level stays put while those edges move, so its depth changes by that edge's shift.", "The formation energies and levels are from single points in our DFT code with r²SCAN+rVV10, at the same k-point, on the structures that VASP relaxed: the perfect cell's and the defect's at charges of +3, +2 and +1. The elements' energies are our DFT code's too, as the chemical potentials are. The structures, the spins, the orbitals that decide which states count and the band masses are VASP's. So are r²SCAN's own gap and band edges above.", "The level (+3/+1) takes more than one electron at once (negative U), and there the charge +2 lies 0.93 eV higher. It isn't known whether the defect can turn negative.", "At a charge of +3, it has 5 F at 1.83 to 2.10 Å. At a charge of +1, it has 3 F at 1.71 to 1.86 Å, and one F atom has moved 1.1 Å off its site.", "From its element at 0 K, whatever else that would form, it costs 2.28 eV less.", "At a charge of +3 and +1 at least one starting structure didn't settle, or rearranged the whole cell, and is left out. The search stops at a charge of +3, though the defect has more electrons to lose. So a level may be missing, and the formation energy too high where the Fermi level is low.", "These further numbers aren't settled. With a calculated band mass of 0.94 free-electron masses, a hydrogen-like model would bind the electron at a charge of 0 by roughly 0.63 eV, though it doesn't hold for so tight an orbit.", "No charge more negative than +1 was calculated. The defect may rearrange again to take more carriers, so which of those are stable isn't known.", "These numbers aren't settled, and are only for information. With the Fermi level at the valence-band top, the formation energy came out at 5.38 eV or less at a charge of 0. A bound isn't a run's energy, but that of the next charge with a weakly bound carrier added.", "F₂ is taken as no richer than at 1000 K and 1 bar, and all else is at 0 K. With the Fermi level near enough to the valence-band top its energy is below zero, so it would form until it had pushed the Fermi level back.", "The size correction reaches 4.6 eV, so the energy at a charge of +3 and +2 is less sure. Only its likeliest places were calculated, so a lower one may have been missed. Only the nearest neighbours are listed, so longer bonds may be left out. HSE06 often makes so wide a gap too narrow, by a few tenths of an eV or, in the widest, by over 2 eV, so levels may lie further from one edge or both than is given, and one just inside the true gap may be missed. The edges' error also passes into the formation energies of charged states, and of those with a shallow or localised carrier.", "At one or more charges, the potentials at the distant atoms, on which the correction for the supercell's size is aligned, disagree among themselves. So that correction is unusually uncertain there, and the values that it's likeliest to spoil aren't given."]}, "run_times": {"this_property": ["Our DFT code, r²SCAN single point (15 atoms, 60 k-points): 22 s on 4 vCPUs (AMD EPYC).", "Our DFT code, r²SCAN single point (15 atoms, 192 k-points): 12 s on 16 vCPUs (AMD EPYC).", "Our DFT code, r²SCAN single point with band energies, 2 runs (15 atoms, 60 k-points): 9 s (bands at 52 k-points) and 17 s (bands at 176 k-points) on 16 vCPUs (AMD EPYC).", "Our DFT code, HSE06 single point with band energies (15 atoms, 24 k-points, bands at 2 k-points): 84 s on 16 vCPUs (AMD EPYC).", "Our DFT code, r²SCAN single point with band energies (15 atoms, 96 k-points, bands at 4 k-points): 11 s on 16 vCPUs (AMD EPYC).", "Our DFT code, r²SCAN DFPT Γ-point phonons, permittivity and Born charges with their ground state (15 atoms, 60 k-points, further k-points of its own for the field's response): 45 s on 16 vCPUs (AMD EPYC).", "pydefect, finite-size charge corrections, 15 runs: 2 to 3 s each on 4 vCPUs (AMD EPYC), summing to 34 s.", "Our DFT code, r²SCAN+rVV10 single point, 4 runs (1 k-point): from 16 s (60 atoms) to 54 s (61 atoms, spin-polarised, charged cell) on 4 vCPUs (Intel Xeon), summing to 2.3 min.", "Our DFT code, r²SCAN+rVV10 single point with band energies (15 atoms, 96 k-points, bands at 4 k-points): 33 s on 4 vCPUs (Intel Xeon).", "Its runs, timed or not, include those on the perfect crystal, and any on an element, but not those behind its hull of competing phases."]}}